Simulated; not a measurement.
{"formula": "Ca2AlTaO6", "space_group": "P2_1/c", "property": "Seebeck coefficient against doping and temperature", "of": {"carriers": "holes"}, "method": {"name": "Boltzmann equation at a constant relaxation time, on HSE06's bands with spin–orbit coupling, as our own script fitted them to its levels and r²SCAN's", "program": "The DFT code and BoltzTraP2 26.3.1"}, "notes": ["BoltzTraP2 interpolated the bands from 239 k-points that symmetry leaves distinct, and misses further points near the edges by about 1 meV.", "Each mass is that of one parabolic band with as many holes and the same conductivity or Seebeck coefficient.", "The values without an axis are for grains of all orientations side by side. In so low a symmetry the axes are the conductivity's principal ones, which are found anew at each doping and temperature.", "While one sign of carrier conducts, the coefficient depends on how the relaxation time changes with energy, and not on its length. The second set of values has scattering in proportion to the density of states, which in doped crystals missed measurements by more, nearly always falling short, and sometimes had the wrong sign.", "Doping only moves the Fermi level in the static crystal's bands, which is crude at 10²¹ per cm³. Phonon drag and polarons are left out, and whether the crystal can be so doped or so heated isn't calculated.", "The remaining notes are on the crystal's structure and ground state.", "In a wide-gap oxide of Ti, V, Nb, Ta, Mo or W, the gap in r²SCAN is typically 0 to 15% below the measured edge of absorption, by our tests."], "caution": "Some of these results are doubtful; see the notes after them.", "values": {"net_doping_per_cm3": [1e+18, 1e+19, 1e+20, 1e+21], "seebeck_coefficient_microvolt_per_K": {"300 K": [776, 577, 380, 193], "600 K": [859, 660, 462, 267], "900 K": [898, 700, 501, 304]}, "seebeck_coefficient_with_scattering_by_density_of_states_microvolt_per_K": {"300 K": [714, 516, 319, 133], "600 K": [811, 613, 415, 223], "900 K": [866, 668, 470, 274]}, "seebeck_coefficient_by_axis_microvolt_per_K": {"best conducting": {"300 K": [770, 572, 374, 185], "600 K": [848, 650, 452, 256], "900 K": [889, 691, 493, 320]}, "second": {"300 K": [774, 576, 379, 192], "600 K": [855, 657, 458, 262], "900 K": [914, 716, 518, 296]}, "third": {"300 K": [785, 587, 390, 204], "600 K": [875, 677, 479, 284], "900 K": [889, 691, 492, 294]}}, "conductivity_over_relaxation_time_1e18_per_ohm_m_s": {"300 K": [0.0075, 0.075, 0.74, 7.1], "600 K": [0.0059, 0.059, 0.58, 5.6], "900 K": [0.0049, 0.049, 0.49, 4.8]}, "conductivity_over_relaxation_time_by_axis_1e18_per_ohm_m_s": {"best conducting": {"300 K": [0.0087, 0.087, 0.86, 8.1], "600 K": [0.0063, 0.063, 0.63, 6.0], "900 K": [0.005, 0.05, 0.5, 4.9]}, "second": {"300 K": [0.0075, 0.075, 0.74, 7.0], "600 K": [0.0058, 0.058, 0.57, 5.5], "900 K": [0.005, 0.05, 0.49, 4.8]}, "third": {"300 K": [0.0063, 0.063, 0.63, 6.1], "600 K": [0.0055, 0.055, 0.55, 5.4], "900 K": [0.0047, 0.047, 0.46, 4.5]}}, "fermi_level_below_the_valence_band_top_eV": {"300 K": [-0.17, -0.11, -0.05, 0.02], "600 K": [-0.4, -0.28, -0.16, -0.04], "900 K": [-0.65, -0.47, -0.29, -0.11]}, "conductivity_mass_in_electron_masses": {"300 K": [3.8, 3.8, 3.8, 4.0], "600 K": [4.8, 4.8, 4.8, 5.0], "900 K": [5.8, 5.8, 5.8, 5.9]}, "seebeck_mass_in_electron_masses": {"300 K": [8.9, 8.9, 8.9, 9.0], "600 K": [8.5, 8.5, 8.5, 8.4], "900 K": [7.6, 7.6, 7.6, 7.5]}, "highest_power_factor_over_relaxation_time_1e10_W_per_m_K2_s": {"300 K": 26, "600 K": 40, "900 K": 44}, "doping_at_that_power_factor_per_cm3": {"300 K": 1e+21, "600 K": 1e+21, "900 K": 1e+21}, "seebeck_coefficient_at_that_power_factor_microvolt_per_K": {"300 K": 193, "600 K": 267, "900 K": 304}, "gap_of_these_bands_eV": 5.8}, "structure": {"cell": {"a": 5.361, "b": 5.423, "c": 9.299, "beta": 125.07}, "sites": [["Ca", "4e", 0.2415, 0.0359, 0.749], ["Al", "2a", 0, 0, 0], ["Ta", "2d", 0.5, 0, 0.5], ["O", "4e", 0.1705, 0.2173, 0.4627], ["O", "4e", 0.2449, 0.709, 0.4621], ["O", "4e", 0.3172, 0.0163, 0.2452]], "relaxed_in": "r²SCAN", "starting_structure": "a calculated one from the Open Quantum Materials Database"}, "ground_state": {"method": "r²SCAN", "program": "dft", "energy_above_hull_meV_per_atom": 0, "magnetic_order": "none"}, "notes_on_the_results": {"notes": ["The bands are r²SCAN's, corrected by a fit to HSE06's own levels at 38 k-points. Near the edges the fit misses a point that is left out of it by about 4 meV, on average.", "The bands have a gap of 5.80 eV, against a gap of 4.68 eV in r²SCAN with spin–orbit coupling.", "Within 0.3 eV of their top, the valence bands have maxima at the zone-boundary point k = (0.5, 0.5, −0.5) (one valley, shared by 2 bands), at the zone-boundary point k = (0, 0, 0.5) (one valley, shared by 2 bands, 0.04 eV lower), at a point near k = (0.01, 0, −0.22) (2 valleys, 0.09 eV lower), at a point near k = (0.07, 0, −0.05) (2 valleys, 0.15 eV lower) and further off at other points. Here k is in the reciprocal axes of the conventional cell. Valleys with a barrier of under 15 meV between them count as one.", "The highest power factor is sought among the dopings of 10¹⁷ to 10²¹ per cm³ that give the coefficient the carriers' own sign, and leave the Fermi level within 0.5 eV of the gap. At 300, 600 and 900 K it is still rising at one of those limits."], "on_the_method": {"known_error": "In our only tests with gaps over 1 eV in r²SCAN, on three oxides and TiCoSb, whose gaps reach 2.2 eV, it fell short of all 14 measured coefficients, typically by a third."}}, "run_times": {"this_property": ["r²SCAN+SOC single point with band energies, 5 runs (20 atoms, 36 k-points): from 11 s (bands at 8 k-points) to 42 s (bands at 74 k-points) on 16 vCPUs (AMD EPYC), summing to 2.6 min.", "Gaussian-process model of a hybrid's correction to the bands, 3 runs: 3 s each on 4 vCPUs (AMD EPYC), summing to 9 s.", "HSE06+SOC single point with band energies, 2 runs (20 atoms, 18 k-points, light settings): 1.9 min (bands at 12 k-points) and 2.7 min (bands at 18 k-points) on 16 vCPUs (AMD EPYC).", "BoltzTraP2, band interpolation and Boltzmann transport (20 atoms, 20 bands, 239 irreducible k-points): 8 s on 4 vCPUs (AMD EPYC).", "BoltzTraP2, band interpolation and search for valleys (20 atoms, 20 bands, 239 irreducible k-points): 3 s on 4 vCPUs (AMD EPYC).", "Together these used 1.9 vCPU-hours."]}}